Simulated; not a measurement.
{"formula": "V2Cr2C3", "space_group": "C2/m", "property": "optical response and colour of a metal", "method": {"name": "r²SCAN", "program": "dft", "known_error": "In our tests on 21 metals, its reflectance near 633 nm missed the measured one by 4 percentage points in the median, but by 19 to 28 in copper, TiN and AuAl₂, and in an earlier test by 38 in VN."}, "notes": ["The spectrum is that of independent particles, without local fields or spin–orbit coupling. The free electrons' damping isn't calculated, but taken as 0.1 eV. The transitions between bands are smeared by 0.1 eV, and their lifetimes, which would smooth peaks and dips, are left out.", "A reflectance is a flat surface's at normal incidence, and the colour is that of its mirror reflection in daylight. They and ε are means over polarisations. The film is free-standing and has that mean ε, and the sunlight is AM1.5G. The sphere is far smaller than the wavelength, and a value for a range is a mean over photon energy.", "These are the figures of the magnetic order that is given, and can change much with that order. The plasma energy and colour can be far off if the moments are false.", "The lowest plasmon is taken as the first energy at which ε₁ rises through zero with an ε₂ under 2, or under 5 if that zero is sharp. The strongest peak of energy loss can lie far higher. Over 8 eV ε₁ often grazes zero, so the plasmon can be many eV wide, and another zero could have counted. Its energy hasn't been tested against measurement.", "The remaining notes are on the crystal's structure and ground state.", "r²SCAN puts the magnetic metals Cr, Fe and Co too low in energy beside many of their compounds, so one that has been made can seem unstable, most of all where that element is among its competing phases.", "r²SCAN can give a metal moments that are too large, or that the real one lacks, and can choose the wrong order."], "structure": {"cell": {"a": 9.63, "b": 2.913, "c": 5.001, "beta": 101.41}, "sites": [["V", "4i", 0.3754, 0, 0.1123], ["Cr", "4i", 0.1389, 0, 0.3634], ["C", "2a", 0, 0, 0], ["C", "4i", 0.2479, 0, 0.7474]], "relaxed_in": "r²SCAN", "starting_structure": "a calculated one from the Alexandria database"}, "values": {"unscreened_plasma_energy_of_free_electrons_eV": 2.63, "least_unscreened_plasma_energy_over_polarisations_eV": 2.03, "polarisation_of_plasmon_and_onset": "in the direction in which the crystal conducts best", "lowest_plasmon_eV": 12.79, "interband_onset_eV": null, "reflectance_percent": {"450 nm": 48, "550 nm": 50, "633 nm": 53, "650 nm": 54}, "permittivity_at_633_nm": {"ε1": 2.1, "ε2": 22}, "interband_ε2": {"0.5 eV": 94, "0.75 eV": 40, "1 eV": 46, "1.25 eV": 32, "1.5 eV": 25, "2 eV": 21, "3 eV": 16, "5 eV": 11}, "colour_CIELAB": {"L*": 77, "a*": 0, "b*": 2, "C*": 2}, "sunlight_absorbed_by_an_opaque_piece_percent": 44, "daylight_through_a_10_nm_film_percent": 22, "width_of_hyperbolic_range_eV": 0.0, "absorption_of_a_small_sphere_in_water_um2_per_um3": {"400 to 700 nm": 13, "700 to 1350 nm": 4.7}, "mean_interband_ε2_from_800_to_2500_nm": 42}, "ground_state": {"method": "r²SCAN", "program": "dft", "energy_above_hull_meV_per_atom": 37, "magnetic_order": "antiferromagnetic"}, "notes_on_the_results": {"notes": ["The free electrons' plasma energy is 2.63 eV (3.1 along b, 2.6 nearly perpendicular to the ab plane and 2.0 at 4° from a). The plasmon is given for light polarised in the direction in which the crystal conducts best. That polarisation's ε₁ first rises through zero at 0.24 eV, but with an ε₂ of 173 that is too damped to count as a plasmon. The lowest zero that is sharp, or has little loss, is the plasmon at 12.79 eV.", "For light polarised in the direction in which the crystal conducts best, the ε₂ of the transitions between bands is already over 1 at 0.3 eV, the lowest energy that is looked at, so no onset is given. A clear window, in which it stays under 1 just above the plasmon, is looked for only where the plasmon lies under 5 eV.", "At 633 nm, by axis, ε is −1.3 + 23i nearly perpendicular to the ab plane, 1.7 + 24i along b and 6.1 + 19i at 10° from a. Depending on the polarisation, the reflectance runs from 48 to 57%, a contrast of 8 points by the unrounded values.", "The absorption of a small sphere of it in water has no strong, clear peak between 0.5 and 5 eV, but rises to 41 μm² per μm³ by 5 eV. The sphere's plasmon needs ε₁ near −3.5 and a small ε₂.", "From 0.97 eV to 1.53 eV, ε₁ is negative for one polarisation and positive for another, and that is the widest of several such stretches. But to count as hyperbolic it has to be larger in size than ε₂ in both, and no such range is 0.05 eV wide. Within that stretch it comes nearest at 1.30 eV, where ε is −5.3 + 29i along b and 5.6 + 31i at 27° from a."]}, "run_times": {"this_property": ["r²SCAN single point with independent-particle optics (7 atoms, 1,280 k-points, 45 empty bands, spin-polarised): 11 min on 16 vCPUs (AMD EPYC)."]}}